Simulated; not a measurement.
{"formula": "CoTi2O2(PO4)2", "space_group": "P2_1/c", "property": "lattice thermal conductivity", "of": {"temperature_K": 600}, "method": {"name": "the phonons' Boltzmann equation with three-phonon, four-phonon and isotope scattering but none by spins, and wave-like tunnelling between branches, on forces from r²SCAN+U", "program": "The DFT code, phono3py 4.13 and FourPhonon 1.3, with our own scripts for the force constants", "known_error": "In our test of r²SCAN near 300 K on 44 crystals that are bonded in three dimensions, it lay typically 13% above single crystals' measured values and 50% above polycrystals', and one in ten was off by a factor of 2. None of those was a metal or a magnet, or held hydrogen."}, "notes": ["Those differ slightly, which adds to the error of any difference between the runs, and can by itself fail a check.", "The crystal is taken as perfectly ordered, and any mixing of its elements on one kind of site, as in a solid solution, would usually lower the conductivity, and greatly if their masses differ widely.", "The conductivity is a mean over directions, for the perfect lattice as it is at 0 K, whether or not that survives to this temperature.", "The force constants were fitted to the forces in 70 randomly displaced supercells, with Born charges found by perturbation theory with PBEsol+U, on the crystal as relaxed in that, with a U of 3.32 eV on Co.", "The forces are those of the ferromagnetic state that was calculated, at 0 K. Heat that the spins carry is left out, and so is their scattering of phonons. That scattering would lower the lattice's part, above all where the spins are disordered. In our test at 300 K, MnF₂, MnO and MnTe, and NiO and Fe₂O₃ with a U, came out at 0.7 to 1.4 times their measured conductivities, but Cr₂O₃ at 3.4 times.", "The strongest bonds set the cubic forces' share, which says little of a loosely held atom.", "The carriers' medians are weighted by the heat that each mode carries, and that of the free path needn't be the product of the other two. These medians follow whichever modes still carry the heat, so more scattering can raise them.", "Branches are counted from the lowest at each wavevector.", "The phonons' mesh has 175 wavevectors, and a listed mode's share of the heat is that of all its equivalent wavevectors together. The modes nearest Γ also stand for the longer waves that the mesh misses, so their shares, and those of the lowest frequencies, depend on the mesh. The four-phonon rates are sampled at random, so the lifetime and share of a mode that is scattered mostly that way can be far off.", "Tunnelling between branches is in the conductivity, and is left out of the shares of the heat and of the medians.", "The grains' walls are taken to scatter every phonon. The values by axis within one grain have the bulk crystal's tunnelling.", "An element's sites are numbered in the order in which the structure lists them.", "The heat capacity and the diffusivity too are the vibrations' alone.", "Wavevectors q are in the reciprocal axes of the conventional cell.", "The remaining notes are on the crystal's structure and ground state.", "In our tests on oxides, the gap in r²SCAN with a U missed measured ones by 0.5 eV on average, and was about as often too wide as too narrow.", "r²SCAN+U can choose the wrong magnetic order, or give one to a crystal that really has none."], "caution": "The crystal's structure or ground state is in some doubt; see the notes after the results.", "structure": {"cell": {"a": 7.364, "b": 7.393, "c": 7.298, "beta": 119.11}, "sites": [["Co", "2a", 0, 0, 0], ["Ti", "4e", 0.267, 0.2231, 0.791], ["P", "4e", 0.2463, 0.6239, 0.9963], ["O", "4e", 0.0574, 0.7495, 0.4081], ["O", "4e", 0.2235, 0.0027, 0.3182], ["O", "4e", 0.2327, 0.1629, 1.0039], ["O", "4e", 0.2576, 0.5111, 0.1775], ["O", "4e", 0.4411, 0.7401, 0.0746]], "relaxed_in": "r²SCAN+U (U = 2.3 eV on Co and 1.4 eV on Ti)", "starting_structure": "a calculated one from the Materials Project"}, "values": {"conductivity_W_per_m_K": 2.8, "conductivity_by_axis_W_per_m_K": {"a": 3.0, "b": 2.5, "c": 2.7}, "principal_conductivities_W_per_m_K": [2.5, 2.7, 3.2], "isotopically_pure_conductivity_W_per_m_K": 2.8, "conductivity_in_100_nm_grains_W_per_m_K": 2.5, "conductivity_by_axis_within_one_100_nm_grain_W_per_m_K": {"a": 2.6, "b": 2.3, "c": 2.5}, "frequency_below_which_heat_is_carried_in_100_nm_grains_cm-1": {"50%": 84, "90%": 599}, "percent_of_heat_by_the_lowest_three_branches_in_100_nm_grains": 60, "lattice_thermal_diffusivity_mm2_per_s": 0.89, "isochoric_heat_capacity_MJ_per_m3_K": 3.12, "heat_carriers": {"median_free_path_nm": 9.6, "median_speed_km_per_s": 3.5, "median_lifetime_ps": 2.7, "percent_of_heat_capacity_that_carries_half_the_heat": 0.74}, "frequency_below_which_heat_is_carried_cm-1": {"50%": 77, "90%": 422}, "percent_of_heat_by_frequency_cm-1": {"0 to 100": 64, "100 to 200": 16, "200 to 300": 5, "300 to 400": 3, "400 to 500": 2, "500 to 600": 0, "600 to 700": 1, "700 to 800": 4, "over 800": 3}, "percent_of_heat_by_branch": {"1": 23, "2": 26, "3": 17, "4": 2, "5": 1, "6": 1, "7 to 90": 29}, "modes_that_carry_the_most_heat": [{"branch": 1, "at": "q = (1/5, 0, 0)", "equivalent_wavevectors": 2, "frequency_cm-1": 40, "speed_km_per_s": 3.5, "lifetime_ps": 21, "percent_of_heat": 3.3}, {"branch": 2, "at": "q = (0, 1/5, 0)", "equivalent_wavevectors": 2, "frequency_cm-1": 41, "speed_km_per_s": 4.4, "lifetime_ps": 12, "percent_of_heat": 3.2}, {"branch": 3, "at": "q = (0, 0, 1/7)", "equivalent_wavevectors": 2, "frequency_cm-1": 52, "speed_km_per_s": 6.9, "lifetime_ps": 6.1, "percent_of_heat": 3.1}, {"branch": 2, "at": "q = (0, 0, 1/7)", "equivalent_wavevectors": 2, "frequency_cm-1": 32, "speed_km_per_s": 4.3, "lifetime_ps": 16, "percent_of_heat": 3.0}, {"branch": 3, "at": "q = (1/5, 0, −1/7)", "equivalent_wavevectors": 2, "frequency_cm-1": 69, "speed_km_per_s": 6.8, "lifetime_ps": 4.0, "percent_of_heat": 2.6}, {"branch": 2, "at": "q = (1/5, 0, 0)", "equivalent_wavevectors": 2, "frequency_cm-1": 46, "speed_km_per_s": 4.1, "lifetime_ps": 10, "percent_of_heat": 2.3}, {"branch": 3, "at": "q = (0, 1/5, 1/7)", "equivalent_wavevectors": 4, "frequency_cm-1": 77, "speed_km_per_s": 5.5, "lifetime_ps": 3.1, "percent_of_heat": 2.1}, {"branch": 2, "at": "q = (1/5, 0, −1/7)", "equivalent_wavevectors": 2, "frequency_cm-1": 40, "speed_km_per_s": 4.3, "lifetime_ps": 7.3, "percent_of_heat": 1.9}], "heat_capacity_weighted_anharmonic_linewidth_percent_of_frequency": 3.9, "cubic_forces_at_classical_thermal_displacements_percent_of_harmonic": 19, "four_phonon_percent_of_heat_carrying_phonons_scattering": 15, "tunnelling_percent_of_conductivity": 32}, "ground_state": {"method": "r²SCAN+U", "program": "dft", "energy_above_hull_meV_per_atom": 0, "magnetic_order": "ferromagnetic", "kind_of_order_is_decided_in_this_method": false}, "notes_on_the_results": {"notes": ["The direction of the lowest principal value lies along b.", "The conductivity would be 15% higher without four-phonon scattering, and unchanged in the relaxation-time approximation.", "Our own correction for the longest sound waves, which phono3py's mesh samples poorly, gives 11% of the conductivity.", "Tunnelling isn't calculated again for the mean values without four-phonon scattering, with one isotope of each element and in grains, but is held at 0.88 W/(m K).", "By the fitted force constants, the lowest optical mode at Γ is 105 cm⁻¹, with 92% of its kinetic energy on O (37% on O4 and 19% on O1); and the lowest mode of the waves that double the cell, at q = (1/2, 0, 0), is 73 cm⁻¹, moving the atoms mostly along c, with 38% of its kinetic energy on O (12% on O2), 25% on Co, 24% on Ti and 13% on P.", "A separate calculation of its harmonic spectrum, by frozen waves, found no imaginary mode at its own wavevectors.", "The remaining notes are on the crystal's structure and ground state.", "The magnetic order is undecided, since the lowest states are too close to rank with confidence."]}, "run_times": {"this_property": ["Drawing of randomly displaced supercells: 7 s on 4 vCPUs (Intel Xeon).", "r²SCAN+U single point, 41 runs (spin-polarised): from 40 s (90 atoms, 4 k-points) to 21 min (150 atoms, 4 k-points) on 16 vCPUs, summing to 3.1 h.", "r²SCAN+U single point, 24 runs (spin-polarised): from 3.9 min (120 atoms, 4 k-points) to 44 min (150 atoms, 4 k-points) on 4 vCPUs, summing to 5.7 h.", "r²SCAN+U single point, 4 runs (4 k-points, spin-polarised): from 6 s (120 atoms) to 16 s (150 atoms) on one H100 GPU, summing to 44 s.", "r²SCAN+U single point, with its SCF unconverged, 4 runs (150 atoms, 4 k-points, spin-polarised): 17 to 31 min each on 16 vCPUs, summing to 99 min.", "r²SCAN+U single point, 3 runs (150 atoms, 4 k-points, spin-polarised): 24 to 93 min each on 32 vCPUs, summing to 2.9 h.", "r²SCAN+U single point, 2 runs (4 k-points, spin-polarised): 3.6 min (120 atoms) and 4.6 min (150 atoms) on one H100 GPU.", "PBEsol+U single point, 2 runs (30 atoms, 36 k-points, spin-polarised): 36 to 38 s each on 4 vCPUs (AMD EPYC).", "PBEsol+U single point (30 atoms, 5×5×5 k-mesh, spin-polarised): 26 s on 16 vCPUs (AMD EPYC).", "PBEsol+U search for the lowest filling of the orbitals (30 atoms, 8 k-points, spin-polarised, light settings): 5.4 min on 4 vCPUs (AMD EPYC).", "PBEsol+U relaxation (30 atoms, 36 k-points, spin-polarised, 6 steps): 17 s on 16 vCPUs (AMD EPYC).", "PBEsol+U single point with band energies, 2 runs (30 atoms, 5×5×5 k-mesh, spin-polarised): 27 s (bands at 21 k-points) and 39 s (bands at 75 k-points) on 16 vCPUs (AMD EPYC).", "PBEsol+U DFPT permittivity and Born charges with their ground state (30 atoms, 48 k-points, 4×4×4 k-mesh for the field's response in a reduced basis, spin-polarised): 5.8 min on 16 vCPUs (AMD EPYC).", "phono3py and FourPhonon, phonon Boltzmann transport with three-phonon scattering and randomly sampled four-phonon processes, after a fit of force constants to given forces (30 atoms, 175 three-phonon q-points): 12 min on 16 vCPUs (Intel Xeon).", "Together these used 198 vCPU-hours and 9.0 min of an H100."]}}